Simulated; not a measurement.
{"formula": "LaCo2P2", "space_group": "P4/nmm", "property": "plasma frequency and Fermi velocity", "method": {"name": "r²SCAN", "program": "The DFT code and BoltzTraP2 26.3.1", "known_error": "In our tests on 28 metals, its plasma frequencies missed the measured ones by 13% in the median and were mostly too high, most of all in the magnets Fe and FeSn, at 1.7 and 2.6 times the measured."}, "notes": ["BoltzTraP2 interpolated the bands from 135 irreducible k-points. The sums over the Fermi surface are at 300 K, without spin–orbit coupling. The plasma frequency is Drude's, unscreened. All electrons are taken to have one mean free path λ, which isn't calculated. Correlations that make electrons heavier are left out.", "These are the figures of the magnetic order that is given, and can change much with that order.", "The remaining notes are on the crystal's structure and ground state.", "r²SCAN puts the magnetic metals Cr, Fe and Co too low in energy beside many of their compounds, so one that has been made can seem unstable, most of all where that element is among its competing phases.", "r²SCAN can give a metal moments that are too large, or that the real one lacks, and can choose the wrong order."], "caution": "The crystal's structure or ground state is in some doubt; see the notes after the results.", "values": {"plasma_frequency_eV": 3.79, "rms_fermi_velocity_1e5_m_per_s": 4.14, "resistivity_times_mean_free_path_1e-16_ohm_m2": 14.9, "lowest_plasma_frequency_eV": 2.05, "highest_plasma_frequency_eV": 4.41, "resistivity_times_mean_free_path_along_best_axis_1e-16_ohm_m2": 11.1, "resistivity_times_mean_free_path_along_worst_axis_1e-16_ohm_m2": 45.8, "spin_polarisation_of_current_percent": 25}, "structure": {"origin_choice": 2, "cell": {"a": 4.042, "c": 9.222}, "sites": [["La", "2c", 0.25, 0.25, 0.2551], ["Co", "2a", 0.75, 0.25, 0], ["Co", "2c", 0.25, 0.25, 0.608], ["P", "2b", 0.75, 0.25, 0.5], ["P", "2c", 0.25, 0.25, 0.8742]], "relaxed_in": "r²SCAN", "starting_structure": "a calculated one from the Alexandria database"}, "ground_state": {"method": "r²SCAN", "program": "dft", "energy_above_hull_meV_per_atom": 72, "magnetic_order": "ferromagnetic", "kind_of_order_is_decided_in_this_method": false}, "notes_on_the_results": {"notes": ["The plasma frequency is 4.41 eV in the ab plane and 2.05 along c, with a root mean square of 3.79.", "The resistivity times λ is 11.1 × 10⁻¹⁶ Ω m² in the ab plane and 45.8 along c, with a harmonic mean of 14.9.", "The mean plasma frequency is 2.99 eV for the majority spin and 2.33 eV for the minority spin, which add in squares. In these sums the two spins have 0.24 and 0.25 states per eV and atom, with root-mean-square velocities of 4.68 and 3.56 × 10⁵ m/s. With one relaxation time, the current's spin polarisation is 25%, in favour of the majority spin.", "The remaining notes are on the crystal's structure and ground state.", "The crystal lies 72 meV per atom above another structure of this formula, one from the Materials Project in space group I4/mmm.", "The magnetic order is undecided, since the lowest states are too close to rank with confidence."]}, "run_times": {"this_property": ["r²SCAN single point with band energies, 3 runs (10 atoms, 576 k-points, spin-polarised): from 16 s (bands at 135 k-points) to 29 s (bands at 320 k-points) on 16 vCPUs, summing to 64 s.", "BoltzTraP2, band interpolation and Boltzmann transport, 2 runs (10 atoms, 14 bands): 6 s (135 irreducible k-points) and 7 s (60 irreducible k-points) on 4 vCPUs (AMD EPYC).", "Together these used 18 vCPU-minutes."]}}